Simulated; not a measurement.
{"formula": "PrCo8P5", "space_group": "Pmmn", "property": "magnetic ground state among collinear orders", "method": {"name": "r²SCAN", "program": "our DFT code", "known_error": "On metals of V to Ni other than oxides and halides in our tests, it told rightly whether a magnet has a net moment or is an antiferromagnet in 82 of 96, made strong magnets' net moments 14% too large on average, and gave moments to 13 of 22 that have no magnetic order. Its competing phases and elements may have used any of our builds. Put on one zero, their energies agreed within 0.13 meV per atom in nine of ten, but about one magnetic run in fifty ended in another state."}, "notes": ["The moments are spins alone, and a site's is that within a sphere whose radius is about 0.4 of its atom's shortest bond.", "A label such as Co1 counts that element's sites, in the structure's order.", "Pr is calculated as trivalent, with its 4f electrons held in the core, so their moment and levels are left out. Its PAW file is pslibrary's, regenerated with an added f projector that was set by agreement with VASP.", "r²SCAN puts the magnetic metals Cr, Fe and Co too low in energy beside many of their compounds, so one that has been made can seem unstable, most of all where that element is among its competing phases.", "Plain r²SCAN's moments in the antiferromagnetic metals that we tested were about right where the measured ones are large, but 1 to 2 μB too high where those are about 2 μB or less. Plain r²SCAN also gives moments, small or large, to many metals that have no magnetic order."], "caution": "Some of these results are doubtful; see the notes after them.", "values": {"magnetic_order_without_4f_moments": "antiferromagnetic", "kind_of_order_is_decided_in_this_method": false, "net_moment_without_4f_moments_μB_per_formula_unit": 0.0, "site_moments_without_4f_moments_μB": {"Co1": [0.56, -0.56], "Co2": [0.47, -0.47], "Co3": [0.72, -0.72], "Co4": [0.31, -0.31], "Co5": [1.32, -1.32]}, "list_of_orders": [{"order": "parallel spins", "energy_meV_per_magnetic_atom": 0}, {"order": "the ground state's order (spins opposed in none of the Co1–Co3 pairs at 2.57 Å, none of the Co3–Co3 pairs at 2.71 Å, none of the Co5–Co5 pairs at 3.04 Å and all of the Co2–Co3 pairs at 4.15 Å)", "energy_meV_per_magnetic_atom": 0.1}, {"order": "spins opposed in none of the Co3–Co3 pairs at 2.71 Å and all of the Co5–Co5 pairs at 3.04 Å (0.7 to 1.3 μB on only 2/3 of the Co)", "energy_meV_per_magnetic_atom": 2.7}]}, "structure": {"origin_choice": 2, "cell": {"a": 3.573, "b": 10.36, "c": 9.199}, "sites": [["Pr", "2a", 0.25, 0.25, 0.1767], ["Co", "2a", 0.25, 0.25, 0.845], ["Co", "2b", 0.25, 0.75, 0.5442], ["Co", "4e", 0.25, 0.0056, 0.8899], ["Co", "4e", 0.25, 0.0819, 0.4807], ["Co", "4e", 0.25, 0.6044, 0.3021], ["P", "2a", 0.25, 0.25, 0.6112], ["P", "4e", 0.25, 0.5596, 0.6609], ["P", "4e", 0.25, 0.631, 0.0665]], "relaxed_in": "r²SCAN", "starting_structure": "a calculated one from the Materials Project"}, "ground_state": {"method": "r²SCAN", "program": "our DFT code", "energy_above_hull_meV_per_atom": 15}, "notes_on_the_results": {"notes": ["By their coarse meshes of k-points, the list's energies can be several meV off.", "The magnetic order is undecided, since the lowest states are too close to rank with confidence. One of them has a net moment of 5.3 μB per formula unit, and the values are for another. Spins are parallel out to 4.40 Å, and opposed in all of the Co5–Co5 pairs at 4.60 Å and in none at 4.68 Å. That leaves out the Co atoms with smaller moments.", "This is the lowest state found from 65 collinear starts. The list's distances and energies, per magnetic atom, are from rougher runs with fewer k-points, on the structure relaxed from parallel spins. With the two compared states relaxed and with the full k-points, this state lies 2.6 meV per magnetic atom below parallel spins. The list leaves out further states, from +10.9 up. The atoms that count as magnetic here are 5/8 of the Co."]}}